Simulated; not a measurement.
{"formula": "C14H12Cl2Te2", "space_group": "C2/c", "property": "effective masses", "method": {"name": "r²SCAN+rVV10 without spin–orbit coupling or phonons, as the bare bands' conductivity masses, averaged over each edge's carriers at 300 K", "program": "The DFT code and BoltzTraP2 26.3.1"}, "notes": ["A carrier's mass is the harmonic mean over directions.", "The distance to the next band is the least at one k-point, among the states within 0.1 eV of the edge.", "A density-of-states mass gives the effective density of states at 300 K, and can lie under the conductivity mass where a band isn't parabolic.", "Values are capped at 50 mₑ. A heavier mass is only rough, and the interpolation's noise can make it far too light.", "Coordinates of k are in the reciprocal axes of the conventional cell.", "The remaining notes are on the crystal's structure and ground state.", "In a crystal of molecules, the gap in r²SCAN+rVV10 was typically 35 to 45% narrower than by G₀W₀ in our tests."], "values": {"electron_mass_mₑ": 3.0, "electron_masses_by_direction_mₑ": {"along c": 1.3, "along b": 5.2, "normal to the bc plane": 19}, "electron_density_of_states_mass_mₑ": 3.1, "effective_density_of_conduction_states_at_300_K_per_cm3": 1.3e+20, "conduction_bottom_at": "zone-boundary point k = (1, 0, 0)", "distance_to_the_next_conduction_band_eV": 0.21, "hole_mass_mₑ": 8.9, "hole_masses_by_direction_mₑ": {"along c": 4.0, "along b": 12, "normal to the bc plane": "over 50"}, "hole_density_of_states_mass_mₑ": 7.2, "effective_density_of_valence_states_at_300_K_per_cm3": 4.9e+20, "valence_top_at": "zone-boundary point k = (0.5, 0.5, 0)", "distance_to_the_next_valence_band_eV": 0.15}, "structure": {"cell": {"a": 23.887, "b": 8.037, "c": 7.662, "beta": 97.86}, "sites": [["C", "8f", 0.0672, 0.0376, 0.1937], ["C", "8f", 0.0884, 0.119, 0.7443], ["C", "8f", 0.0973, 0.1804, 0.2493], ["C", "8f", 0.1403, 0.1335, 0.8535], ["C", "8f", 0.1493, 0.1671, 0.3544], ["C", "8f", 0.1645, 0.2961, 0.9186], ["C", "8f", 0.1703, 0.0112, 0.4064], ["H", "8f", 0.0271, 0.0501, 0.1095], ["H", "8f", 0.0801, 0.3015, 0.2084], ["H", "8f", 0.1324, 0.3872, 0.9397], ["H", "8f", 0.1734, 0.2776, 0.3966], ["H", "8f", 0.1946, 0.2816, 0.0377], ["H", "8f", 0.2102, -0.0005, 0.9925], ["Te", "8f", 0.0404, 0.3294, 0.6403], ["Cl", "8f", 0.2047, 0.3926, 0.7583]], "relaxed_in": "r²SCAN+rVV10", "starting_structure": "a measured one from the Crystallography Open Database"}, "ground_state": {"method": "r²SCAN+rVV10", "program": "dft", "energy_above_hull_meV_per_atom": 191, "magnetic_order": "none"}, "notes_on_the_results": {"notes": ["Holes, whose edge lies at the zone-boundary point k = (0.5, 0.5, 0): 3.98 mₑ along c, 11.7 along b and 1300 normal to the bc plane, with a harmonic mean of 8.90. Their density-of-states mass, with all bands and valleys, is 7.21 mₑ. At the edge's own wavevector, the next band lies 0.33 eV lower. Among the states within 0.1 eV of the edge, that vertical distance falls to about 0.15 eV.", "The remaining notes are on the crystal's structure and ground state.", "Its volume ends 6% smaller than in the measured structure from which it began. The calculation leaves out thermal and zero-point expansion."], "on_the_method": {"known_error": "We have no test on crystals of molecules or on bands as narrow as its electrons' and holes', whose masses depend strongly on the functional, and whose real carriers often hop as small polarons."}}, "run_times": {"this_property": ["r²SCAN+rVV10 single point with band energies, 6 runs (60 atoms, 15 k-points): from 16 s (bands at 1 k-point) to 2.1 min (bands at 320 k-points) on 16 vCPUs (Intel Xeon), summing to 7.0 min.", "BoltzTraP2, band interpolation and Boltzmann transport (60 atoms, 6 bands, 402 irreducible k-points): 3 s on 4 vCPUs (AMD EPYC).", "Together these used 1.9 vCPU-hours."]}}